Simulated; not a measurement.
{"formula": "Sr2IrPt3Sn4", "space_group": "P-4m2", "property": "plasma frequency and Fermi velocity", "method": {"name": "r²SCAN", "program": "The DFT code and BoltzTraP2 26.3.1", "known_error": "In our tests on 28 metals, its plasma frequencies missed the measured ones by 13% in the median and were mostly too high, most of all in the magnets Fe and FeSn, at 1.7 and 2.6 times the measured."}, "notes": ["BoltzTraP2 interpolated the bands from 1470 irreducible k-points. The sums over the Fermi surface are at 300 K, without spin–orbit coupling. The plasma frequency is Drude's, unscreened. All electrons are taken to have one mean free path λ, which isn't calculated. Correlations that make electrons heavier are left out."], "structure": {"cell": {"a": 4.549, "c": 11.015}, "sites": [["Sr", "2g", 0, 0.5, 0.2458], ["Ir", "1a", 0, 0, 0], ["Pt", "1b", 0.5, 0.5, 0], ["Pt", "2g", 0, 0.5, 0.632], ["Sn", "1c", 0.5, 0.5, 0.5], ["Sn", "1d", 0, 0, 0.5], ["Sn", "2g", 0, 0.5, 0.8735]], "relaxed_in": "r²SCAN", "starting_structure": "a calculated one from the Alexandria database"}, "values": {"plasma_frequency_eV": 4.1, "rms_fermi_velocity_1e5_m_per_s": 5.21, "resistivity_times_mean_free_path_1e-16_ohm_m2": 16.2, "lowest_plasma_frequency_eV": 1.9, "highest_plasma_frequency_eV": 4.84, "resistivity_times_mean_free_path_along_best_axis_1e-16_ohm_m2": 11.6, "resistivity_times_mean_free_path_along_worst_axis_1e-16_ohm_m2": 79.3}, "ground_state": {"method": "r²SCAN", "program": "dft", "energy_above_hull_meV_per_atom": 18, "magnetic_order": "none"}, "notes_on_the_results": {"notes": ["The plasma frequency is 4.84 eV in the ab plane and 1.90 along c, with a root mean square of 4.10. On their own k-mesh, these sums have 0.54 states per eV and atom at the Fermi level.", "The resistivity times λ is 11.6 × 10⁻¹⁶ Ω m² in the ab plane and 79.3 along c, with a harmonic mean of 16.2."]}, "run_times": {"this_property": ["r²SCAN single point with band energies (10 atoms, 196 k-points, bands at 40 k-points): 31 s on 4 vCPUs (AMD EPYC).", "r²SCAN single point with band energies, 9 runs (10 atoms, 196 k-points): from 17 s (bands at 228 k-points) to 42 s (bands at 320 k-points) on 16 vCPUs (AMD EPYC), summing to 5.1 min.", "BoltzTraP2, band interpolation and Boltzmann transport, 5 runs (10 atoms, 7 bands): from 5 s (40 irreducible k-points) to 16 s (1,470 irreducible k-points) on 4 vCPUs (AMD EPYC), summing to 42 s.", "Together these used 87 vCPU-minutes."]}}